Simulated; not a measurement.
{"formula": "LiTiV2O6", "space_group": "P1", "property": "refractive index and optical absorption", "method": {"name": "r²SCAN+U by independent particles, moved to HSE06's gap, without excitons, local fields, phonons or spin–orbit coupling", "program": "dft", "known_error": "We have no test on magnets, and in our tests on 54 other crystals with direct gaps over 1.2 eV, it missed the refractive index measured below the gap by 3% on average."}, "notes": ["HSE06 can hold up moments and open a false gap in a compound that is really a metal, as many with one d electron or a mixed valence are.", "The onsets share the error of HSE06's gap. In our tests on seven magnetic oxides of Ti or V, HSE06's gap was 0.9 to 2.2 eV wider than the measured one.", "Coordinates of k are in the reciprocal axes of the conventional cell.", "The remaining notes are on the crystal's structure and ground state.", "In our tests on oxides, the gap in r²SCAN with a U missed measured ones by 0.5 eV on average, and was about as often too wide as too narrow.", "r²SCAN+U can choose the wrong magnetic order, or give one to a crystal that really has none."], "caution": "Some of these results are doubtful; see the notes after them.", "values": {"refractive_index_at_long_wavelengths": 2.43, "electronic_permittivity": 5.91, "refractive_index_at_589_nm": 2.84, "refractive_index_at_589_nm_by_polarisation": {"at 44° from b": 2.7, "at 56° from b": 2.83, "at 10° from a": 2.99}, "birefringence_at_long_wavelengths": 0.157, "birefringence_at_589_nm": 0.285, "abbe_number": null, "onset_of_direct_absorption_at_1_per_μm_eV": 2.27, "onset_above_band_gap_eV": 0.1, "onset_of_direct_absorption_at_10_per_μm_eV": 2.35, "direct_absorption_at_589_nm_per_μm": 0, "efficiency_of_an_ideal_solar_cell_0.5_μm_thick_by_direct_absorption_percent": 16.0}, "structure": {"cell": {"a": 4.962, "b": 4.988, "c": 5.383, "alpha": 62.99, "beta": 63.1, "gamma": 60.96}, "sites": [["Li", "1a", 0, 0, 0], ["Ti", "1a", 0.491, 0.5176, 0.4861], ["V", "1a", 0.2051, 0.2129, 0.3596], ["V", "1a", 0.7016, 0.7143, 0.8728], ["O", "1a", 0.1083, 0.8093, 0.6517], ["O", "1a", 0.3307, 0.5828, 0.1664], ["O", "1a", 0.4198, 0.1282, 0.6441], ["O", "1a", 0.5787, 0.926, 0.1684], ["O", "1a", 0.7936, 0.4452, 0.6485], ["O", "1a", 0.9334, 0.3268, 0.1727]], "relaxed_in": "r²SCAN+U (U = 1.4 eV on Ti and 1 eV on V)", "starting_structure": "a calculated one from the Alexandria database"}, "ground_state": {"method": "r²SCAN+U", "program": "dft", "energy_above_hull_meV_per_atom": 31, "magnetic_order": "ferromagnetic"}, "notes_on_the_results": {"notes": ["Every transition is moved up by 1.33 eV, which makes the least direct gap 2.27 eV, as in HSE06. The band gap in HSE06 is 2.17 eV, and without phonons nothing is absorbed between the two.", "The transition across r²SCAN+U's least direct gap, at a point near k = (−0.21, 0.38, 0.33), is weak: its Kane energy 2|p|²/m is 0.04 eV, as a mean over polarisations. No transition at that point up to 3.0 eV higher has a mean Kane energy of 1 eV. But absorption is strong just above that gap, so the transition across the least direct gap doesn't describe the edge.", "The polarisations' onsets lie close together: their spread, from where one reaches 1 per μm to where all do, is 0.03 eV.", "Up to 9 eV, the mean ε₂, smoothed by 0.1 eV, has peaks of 5.0 at 2.6 eV, 1.5 at 4.0 eV and 5.9 at 6.4 eV.", "The mean index rises by 0.1338 from 656 to 486 nm, for an Abbe number of 13.8, which doesn't count, since the crystal absorbs at or near those wavelengths.", "Sunlight (AM1.5G) offers 11.1 mA/cm² above the band gap of 2.17 eV, of which a film 500 nm thick on a mirror, with no reflection at its front, absorbs 9.3 by direct transitions. With only the radiative loss of a perfect absorber with that gap, a film's efficiency would be 16.0%. That is as uncertain as the absorption near the edge.", "The shift exceeds the gap that it corrects, so the strength of the absorption near the edge is uncertain. Where that absorption is strong, the index is uncertain too, even at long wavelengths. In a magnet one shift for all transitions is crude, and those within an ion's own shell, which colour many such crystals, are missing."]}, "run_times": {"this_property": ["HSE06 single point with band energies (10 atoms, 80 k-points, bands at 13 k-points, spin-polarised): 47 s on 16 vCPUs (Intel Xeon).", "r²SCAN+U single point with independent-particle optics (10 atoms, 480 k-points, 240-point k-mesh for the optics, 80 bands, k·p interpolation between the k-points, spin-polarised): 78 s on 16 vCPUs (Intel Xeon).", "r²SCAN+U single point with independent-particle optics (10 atoms, 480 k-points, 1 k-point for the optics, 28 empty bands, spin-polarised): 2.1 min on 16 vCPUs (Intel Xeon).", "Together these used 68 vCPU-minutes."]}}